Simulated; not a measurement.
{"formula": "CuBSe2", "space_group": "I-42d", "property": "point defect", "of": {"defect": "interstitial H"}, "method": {"name": "DD-RSH-CAM supercell at one k-point, with the atoms held where r²SCAN left them after a search in PBEsol, and corrected for its size", "program": "VASP 6.6.1, with our DFT code for the band gap and the permittivities, our DFT code for the step to the valence-band top, and pydefect 0.10.1 for the correction", "known_error": "Hydrogen's levels were 0.13 eV from measured ones on average in eight semiconductors. Any check of this hybrid's levels against measurement, here or in the notes, used r²SCAN's step from the supercell's highest filled level to the valence-band top. None was repeated with the hybrid's own step, which is used here. That step is calculated in our DFT code, and is taken to be the same in VASP."}, "notes": ["Charges from +1 to −1 were calculated, in a supercell of 48 atoms whose images lie 9.7 Å apart. There, at one mean-value k-point, away from Γ, VASP relaxed eleven defect structures with PBEsol, and then, with r²SCAN, the best at each charge that the defect held. A relaxation stops, often at its first step in the second functional, once it is predicted to gain under 4 meV more in the first or 8 meV in the second, and that gain is counted. One that runs out of steps may have up to 50 meV left. The size correction (after Kumagai and Oba) uses a static permittivity of 9.9.", "Only its likeliest places were calculated, so a lower one may have been missed. Only the nearest neighbours are listed, so longer bonds may be left out.", "The remaining notes are on the crystal's structure and ground state.", "r²SCAN puts Cu's and Ag's filled d levels too high, so such a compound's gap is typically 0.6 to 1.1 eV too narrow, and can close."], "caution": "Some of these results are doubtful; see the notes after them.", "values": {"host_band_gap_eV": 2.65, "stable_charges": [1, -1], "transition_levels": [{"charges": "+1/-1", "above_valence_band_eV": 0.67, "below_conduction_band_eV": 1.98}]}, "structure": {"cell": {"a": 5.287, "c": 9.67}, "sites": [["Cu", "4a", 0, 0, 0], ["B", "4b", 0, 0, 0.5], ["Se", "8d", 0.2963, 0.25, 0.125]], "relaxed_in": "r²SCAN", "starting_structure": "a calculated one from the Materials Project"}, "ground_state": {"method": "r²SCAN", "program": "our DFT code", "energy_above_hull_meV_per_atom": 42, "magnetic_order": "none"}, "notes_on_the_results": {"notes": ["VASP then ran DD-RSH-CAM on three of the defect's structures and on the perfect cell, with the atoms held. Those are the states that were stable in r²SCAN or might become so, and the hybrid hasn't tested any other charge. The valence-band top is the perfect cell's highest level, moved by DD-RSH-CAM's own step from its k-point to the true top, and the gap of 2.7 eV is DD-RSH-CAM's by our DFT code. The step from the perfect cell's highest filled level to the valence-band top is 0.46 eV, by two DD-RSH-CAM runs in our DFT code on r²SCAN's structures: the perfect supercell at its one k-point, and the crystal's own cell on a k-mesh. Having only one k-point shifts that level, usually downwards through the exact exchange, and counting the step from it cancels that error. DD-RSH-CAM's share of exact exchange falls from 100% at short range to 11% at long range, which is the inverse of the crystal's electronic permittivity, and is half way between at 0.4 Å. In our tests DD-RSH-CAM gives Cu₂O its measured gap, but makes those of CuCl, CuBr and CuI 0.5 to 0.8 eV too wide.", "As the Fermi level rises through the gap, the defect's charge goes from +1 to −1. (+1/−1) lies 0.67 eV above the valence-band top and 1.98 eV below the conduction-band bottom. It takes more than one electron at once (negative U), and there the charge 0 lies 0.27 eV higher.", "Counting from the valence-band top, the study from r²SCAN's energies, in HSE06's gap of 2.4 eV, has (+1/−1) at 0.52 eV. That puts (+1/−1) 1.87 eV below HSE06's conduction-band bottom.", "At a charge of +1, it has 1 Se at 1.55 Å and 1 Cu at 1.75 Å. At a charge of −1, it has 1 B at 1.18 Å, and one B atom has moved 1.0 Å towards it.", "At a charge of +1, DD-RSH-CAM leaves a force of 1.0 eV/Å, net of any in the perfect cell, on an atom, so that state might gain up to some tenths of an eV by relaxing."]}, "run_times": {"this_property": ["Our DFT code, r²SCAN DFPT permittivity and Born charges with their ground state (8 atoms, 5×5×5 k-mesh, 5×5×5 k-mesh for the density and further k-points of its own for the field's response): 31 s on 4 vCPUs (AMD EPYC).", "Our DFT code, RPA@r²SCAN dielectric matrix at one q-point with its ground state (8 atoms, 9 k-points, 1,213 empty bands, 150 eV screening cutoff): 27 s on 16 vCPUs (AMD EPYC).", "Our DFT code, DD-RSH-CAM single point (8 atoms, 75 k-points): 21 s on 16 vCPUs (AMD EPYC).", "Our DFT code, DD-RSH-CAM's screened stand-in single point with band energies (8 atoms, 75 k-points, bands at 2 k-points): 42 s on 16 vCPUs (AMD EPYC).", "Our DFT code, r²SCAN single point (8 atoms, 75 k-points): 4 s on 4 vCPUs (AMD EPYC).", "Our DFT code, HSE06 single point with band energies (8 atoms, 75 k-points, bands at 2 k-points): 17 s on 16 vCPUs (AMD EPYC).", "Our DFT code, r²SCAN single point with band energies (8 atoms, 147 k-points, bands at 4 k-points): 13 s on 4 vCPUs (AMD EPYC).", "Our DFT code, r²SCAN DFPT Γ-point phonons, permittivity and Born charges with their ground state (8 atoms, 5×5×5 k-mesh, 5×5×5 k-mesh for the density and further k-points of its own for the field's response): 31 s on 16 vCPUs (Intel Xeon).", "pydefect, finite-size charge corrections, 13 runs: 2 s each on 4 vCPUs (Intel Xeon), summing to 26 s.", "Our DFT code, DD-RSH-CAM single point of the perfect supercell for the step to the valence-band top (48 atoms, 1 k-point): 19 s on 16 vCPUs (Intel Xeon).", "Our DFT code, DD-RSH-CAM single point with band edges for the step to the valence-band top (8 atoms, 180 k-points): 31 s on 16 vCPUs (Intel Xeon).", "Its runs, timed or not, include those on the perfect crystal, and the semilocal search for the defect's structures."]}}